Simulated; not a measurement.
{"formula": "CuFeCr4S8", "space_group": "F-43m", "property": "Bader charges", "method": {"name": "r²SCAN, with Bader's analysis of the density", "program": "our DFT code", "known_error": "In our tests on over 100 crystals, our DFT code's and VASP's mean charges of an element differed by 0.01 e in the median, and by about 0.3 e at most, in perchlorates, where our DFT code's match a calculation with all the electrons."}, "notes": ["Sites are numbered by element in the order of the structure's list, and are given only where an element's atoms differ by 0.05 e or more.", "A Bader charge is not an oxidation state: in a salt it's usually smaller, and in an alloy it also counts how the atoms share the space.", "Our own script averages the atoms' charges, and gives any maximum of the density on a bond between two like atoms of a non-metal or metalloid to those atoms.", "The remaining notes are on the crystal's structure and ground state.", "r²SCAN's large moments can open a gap in a chalcogenide or pnictide of Fe, Co or Ni that is really a metal, as FeSe is, though a real gap may also be over twice as wide.", "r²SCAN can choose the wrong magnetic order, or give one to a crystal that really has none."], "values": {"mean_charges_e": {"Cu": 0.61, "Fe": 1.22, "Cr": 1.4, "S": -0.93}, "charges_of_unlike_sites_e": {"S1": -0.97, "S2": -0.89}, "mean_basin_volumes_Å3": {"Cu": 13.8, "Fe": 12.4, "Cr": 9.5, "S": 22.3}}, "structure": {"cell": {"a": 9.907}, "sites": [["Cu", "4a", 0, 0, 0], ["Fe", "4c", 0.25, 0.25, 0.25], ["Cr", "16e", 0.6272, 0.6272, 0.6272], ["S", "16e", 0.3826, 0.3826, 0.3826], ["S", "16e", 0.8669, 0.8669, 0.8669]], "relaxed_in": "r²SCAN", "starting_structure": "a measured one from the Crystallography Open Database"}, "ground_state": {"method": "r²SCAN", "program": "our DFT code", "energy_above_hull_meV_per_atom": 0, "magnetic_order": "ferrimagnetic"}, "run_times": {"this_property": ["Our DFT code, r²SCAN single point with Bader charges (14 atoms, 6×6×6 k-mesh, spin-polarised): 51 s on 4 vCPUs (AMD EPYC)."]}}